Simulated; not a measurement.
{"formula": "SrSnBi", "space_group": "Cmcm", "property": "one free layer's structure and bands, and the energy to peel it off the crystal", "method": {"name": "r²SCAN+rVV10", "program": "dft", "known_error": "In our tests its exfoliation energies lay within the wide scatter of measurements for three crystals and 35% under the one measurement for a fourth, and of gapless layers only graphene has been compared, whose work function it put 0.3 eV too low."}, "notes": ["The layer's values leave out spin–orbit coupling.", "The layer was relaxed with about 14 Å of vacuum between its images, keeping its symmetry, and wasn't tested for distortions or unstable vibrations. Its cell is converged to about 0.3% by its stress, with any steps made between relaxations in fixed cells.", "The space group and the ground state are the bulk crystal's, as are the sizes of the errors in the later notes, though their warnings about the method hold for the layer too."], "caution": "Some of these results are doubtful; see the notes after them.", "values": {"exfoliation_energy_meV_per_Å2": 37.1, "exfoliation_energy_meV_per_atom": 133, "layer_band_gap_eV": 0.0, "layer_states_at_fermi_level_per_eV_per_atom": 0.37, "layer_work_function_eV": 3.79, "layer_magnetic_order": "none", "layer_thickness_between_outermost_nuclei_Å": 6.76, "layer_strain_when_freed_percent": {"least": -1.1, "greatest": 0.7}, "layer_spacing_in_the_crystal_Å": 9.56, "shortest_contact_between_layers_Å": 3.6}, "structure": {"free_layer": {"layer_group_in_its_standard_setting": "p4/nmm", "cell": {"a": 4.628, "b": 4.628, "gamma": 90.0}, "columns": ["element", "x", "y", "height_Å"], "atoms": [["Sr", 0.5, 0.5, -2.775], ["Sr", 0.0, 0.0, 2.775], ["Sn", 0.0, 0.0, -0.518], ["Sn", 0.5, 0.5, 0.518], ["Bi", 0.0, 0.0, -3.379], ["Bi", 0.5, 0.5, 3.379]], "relaxed_in": "r²SCAN+rVV10"}, "bulk_crystal": {"cell": {"a": 4.593, "b": 19.112, "c": 4.678}, "sites": [["Sr", "4c", 0, 0.1003, 0.25], ["Sn", "4c", 0, 0.2745, 0.25], ["Bi", "4c", 0, 0.4285, 0.25]], "relaxed_in": "r²SCAN+rVV10", "starting_structure": "a calculated one from the Alexandria database"}}, "ground_state": {"method": "r²SCAN+rVV10", "program": "dft", "energy_above_hull_meV_per_atom": 84, "magnetic_order": "none"}, "notes_on_the_results": {"notes": ["The shortest contact between the crystal's layers is Bi–Bi, which may be partly a chemical bond, unlike those in the van der Waals crystals of our tests."]}, "run_times": {"this_property": ["r²SCAN+rVV10 single point, 6 runs (6 atoms, 1,008 k-points): 13 to 39 s each on 16 vCPUs, summing to 2.6 min.", "r²SCAN+rVV10 single point, 2 runs (6 atoms, 144 k-points, cell with vacuum): 20 to 40 s each on 4 vCPUs (Intel Xeon).", "r²SCAN+rVV10 relaxation in a fixed cell, 4 runs (6 atoms, 144 k-points, cell with vacuum): from 7 s (3 steps) to 22 s (5 steps) on 16 vCPUs, summing to 51 s.", "r²SCAN+rVV10 single point with band energies (6 atoms, 144 k-points, bands at 75 k-points, cell with vacuum): 12 s on 16 vCPUs (Intel Xeon).", "Together these used 63 vCPU-minutes."]}}